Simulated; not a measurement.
{"formula": "Zn2Si2As3P", "space_group": "C2", "property": "point defect", "of": {"defect": "As on P's site"}, "method": {"name": "DD-RSH-CAM supercell at one k-point, with the atoms held where r²SCAN left them after a search in PBEsol, and corrected for its size", "program": "VASP 6.6.1, with our DFT code for the band gap and the permittivities, and pydefect 0.10.1 for the correction", "known_error": "This sort of defect wasn't checked systematically, but donors' levels deeper than 0.1 eV were 0.4 eV from measured ones on average, and anion vacancies' 0.2 eV."}, "notes": ["Charges from +2 to −2 were calculated, in a supercell of 48 atoms whose images lie 10.3 Å apart. There, at one mean-value k-point, away from Γ, VASP relaxed 13 defect structures with PBEsol, and then, with r²SCAN, the best at each charge that the defect held. A relaxation stops, often at its first step in the second functional, once it is predicted to gain under 4 meV more in the first or 8 meV in the second, and that gain is counted. One that runs out of steps may have up to 50 meV left. The size correction (after Kumagai and Oba) uses a static permittivity of 12.2 to 12.3 by axis.", "An electron that might trap itself beside it wasn't sought. Only the nearest neighbours are listed, so longer bonds may be left out.", "The remaining notes are on the crystal's structure and ground state.", "The gap in r²SCAN is typically 20 to 30% too narrow, by our tests."], "structure": {"cell": {"a": 12.112, "b": 5.557, "c": 5.537, "beta": 116.85}, "sites": [["Zn", "4c", 0.1212, 0, 0.8621], ["Si", "4c", 0.1232, 0.514, 0.3786], ["As", "2a", 0, 0.2726, 0], ["As", "4c", 0.2499, 0.7599, 0.2611], ["P", "2b", 0, 0.74, 0.5]], "relaxed_in": "r²SCAN", "starting_structure": "a calculated one from the Materials Project"}, "values": {"host_band_gap_eV": 1.8, "stable_charges": [0], "transition_levels": []}, "ground_state": {"method": "r²SCAN", "program": "our DFT code", "energy_above_hull_meV_per_atom": 4, "magnetic_order": "none"}, "notes_on_the_results": {"notes": ["VASP then ran DD-RSH-CAM on one of the defect's structures and on the perfect cell, with the atoms held. Those are the states that were stable in r²SCAN or might become so, and the hybrid hasn't tested any other charge. The valence-band top is the perfect cell's highest level, moved by r²SCAN's step from its k-point to the true top, and the gap of 1.8 eV is DD-RSH-CAM's by our DFT code. DD-RSH-CAM's share of exact exchange falls from 100% at short range to 9% at long range, which is the inverse of the crystal's electronic permittivity, and is half way between at 0.4 Å.", "The defect is neutral at every Fermi level, with no level found in the gap. No positive state was found to be stable in the gap. No negative state was found to be stable in the gap.", "Counting from the valence-band top, the study from r²SCAN's energies, in HSE06's gap of 1.8 eV, has no level in the gap.", "At a charge of 0, it has 2 Si at 2.35 Å and 2 Zn at 2.44 Å, where P had 2 Si at 2.27 Å and 2 Zn at 2.37 Å."]}, "run_times": {"this_property": ["Our DFT code, r²SCAN DFPT permittivity and Born charges with their ground state (8 atoms, 128 k-points, 9×9×9 k-mesh for the density and further k-points of its own for the field's response): 89 s on 16 vCPUs (AMD EPYC).", "Our DFT code, RPA@r²SCAN dielectric matrix at one q-point with its ground state (8 atoms, 4 k-points, 694 empty bands, 150 eV screening cutoff): 12 s on 16 vCPUs (AMD EPYC).", "Our DFT code, DD-RSH-CAM single point (8 atoms, 5×5×5 k-mesh): 1.8 min on 16 vCPUs (AMD EPYC).", "Our DFT code, DD-RSH-CAM's screened stand-in single point with band energies (8 atoms, 5×5×5 k-mesh, bands at 3 k-points): 2.4 min on 16 vCPUs (AMD EPYC).", "Our DFT code, r²SCAN single point (8 atoms, 60 k-points): 9 s on 4 vCPUs (AMD EPYC).", "Our DFT code, HSE06 single point with band energies (8 atoms, 5×5×5 k-mesh, bands at 3 k-points): 1.8 min on 16 vCPUs (AMD EPYC).", "Our DFT code, r²SCAN single point with band energies (8 atoms, 135 k-points, bands at 4 k-points): 13 s on 4 vCPUs (AMD EPYC).", "Our DFT code, r²SCAN DFPT Γ-point phonons, permittivity and Born charges with their ground state (8 atoms, 128 k-points, 9×9×9 k-mesh for the density and further k-points of its own for the field's response): 88 s on 16 vCPUs (AMD EPYC).", "pydefect, finite-size charge corrections, 12 runs: 1 to 4 s each on 4 vCPUs (Intel Xeon), summing to 30 s.", "Its runs, timed or not, include those on the perfect crystal, and the semilocal search for the defect's structures."]}}